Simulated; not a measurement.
{"formula": "YZr2As3", "space_group": "Immm", "property": "plasma frequency and Fermi velocity", "method": {"name": "r²SCAN", "program": "The DFT code and BoltzTraP2 26.3.1", "known_error": "In our tests on 28 metals, its plasma frequencies missed the measured ones by 13% in the median and were mostly too high, most of all in the magnets Fe and FeSn, at 1.7 and 2.6 times the measured."}, "notes": ["BoltzTraP2 interpolated the bands from 249 irreducible k-points. The sums over the Fermi surface are at 300 K, without spin–orbit coupling. The plasma frequency is Drude's, unscreened. All electrons are taken to have one mean free path λ, which isn't calculated. Correlations that make electrons heavier are left out."], "structure": {"cell": {"a": 3.936, "b": 5.572, "c": 11.789}, "sites": [["Y", "2a", 0, 0, 0], ["Zr", "4i", 0, 0, 0.3378], ["As", "2d", 0.5, 0, 0.5], ["As", "4j", 0.5, 0, 0.174]], "relaxed_in": "r²SCAN", "starting_structure": "a calculated one from the Alexandria database"}, "values": {"plasma_frequency_eV": 4.87, "rms_fermi_velocity_1e5_m_per_s": 7.25, "resistivity_times_mean_free_path_1e-16_ohm_m2": 15.5, "lowest_plasma_frequency_eV": 4.48, "highest_plasma_frequency_eV": 5.18, "resistivity_times_mean_free_path_along_best_axis_1e-16_ohm_m2": 13.7, "resistivity_times_mean_free_path_along_worst_axis_1e-16_ohm_m2": 18.9}, "ground_state": {"method": "r²SCAN", "program": "dft", "energy_above_hull_meV_per_atom": 52, "magnetic_order": "none"}, "notes_on_the_results": {"notes": ["The plasma frequency is 5.18 eV along b, 4.91 along a and 4.48 along c, with a root mean square of 4.87. On their own k-mesh, these sums have 0.37 states per eV and atom at the Fermi level.", "The resistivity times λ is 13.7 × 10⁻¹⁶ Ω m² along b, 14.9 along a and 18.9 along c, with a harmonic mean of 15.5."]}, "run_times": {"this_property": ["r²SCAN single point with band energies (6 atoms, 360 k-points, bands at 98 k-points): 11 s on 4 vCPUs (AMD EPYC).", "r²SCAN single point with band energies, 2 runs (6 atoms, 360 k-points): 8 s (bands at 249 k-points) and 10 s (bands at 320 k-points) on 16 vCPUs (AMD EPYC).", "BoltzTraP2, band interpolation and Boltzmann transport, 2 runs (6 atoms, 4 bands): 5 s (98 irreducible k-points) and 6 s (249 irreducible k-points) on 4 vCPUs (AMD EPYC).", "Together these used 6.3 vCPU-minutes."]}}